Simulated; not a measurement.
{"formula": "C15H13ClN2O2", "space_group": "Cc", "property": "Bader charges", "method": {"name": "r²SCAN+rVV10, with Bader's analysis of the density", "program": "our DFT code", "known_error": "In our tests on over 100 crystals, our DFT code's and VASP's mean charges of an element differed by 0.01 e in the median, and by about 0.3 e at most, in perchlorates, where our DFT code's match a calculation with all the electrons."}, "notes": ["Sites are numbered by element in the order of the structure's list, and are given only where an element's atoms differ by 0.05 e or more.", "A Bader charge is not an oxidation state: in a salt it's usually smaller, and in an alloy it also counts how the atoms share the space.", "Our own script averages the atoms' charges, and gives any maximum of the density on a bond between two like atoms of a non-metal or metalloid to those atoms.", "The remaining notes are on the crystal's structure and ground state.", "In a crystal of molecules, the gap in r²SCAN+rVV10 was typically 35 to 45% narrower than by G₀W₀ in our tests."], "values": {"mean_charges_e": {"C": 0.18, "H": 0.13, "O": -1.22, "N": -0.84, "Cl": -0.26}, "charges_of_unlike_sites_e": {"C1": -0.01, "C2": 0.04, "C3": 0.67, "C4": -0.03, "C5": -0.04, "C6": -0.01, "C7": 1.44, "C8": -0.01, "C9": -0.02, "C10": 0.59, "C11": -0.01, "C12": 0.02, "C13": 0.04, "C14": -0.03, "C15": 0.02, "H1": 0.03, "H2": 0.07, "H3": 0.05, "H4": 0.48, "H5": 0.11, "H6": 0.02, "H7": 0.04, "H8": 0.63, "H9": 0.07, "H10": 0.05, "H11": 0.07, "H12": 0.06, "H13": 0.04, "N1": -0.79, "N2": -0.89}, "mean_basin_volumes_Å3": {"C": 9.7, "H": 6.1, "O": 17.2, "N": 13.8, "Cl": 29.3}}, "structure": {"cell": {"a": 6.762, "b": 26.747, "c": 7.6, "beta": 110.37}, "sites": [["C", "4a", 0, 0.0301, 0], ["C", "4a", -0.0025, 0.4091, 0.5025], ["C", "4a", 0.0145, 0.322, 0.6195], ["C", "4a", 0.024, 0.1602, 0.2132], ["C", "4a", 0.0301, 0.1083, 0.1941], ["C", "4a", 0.4069, 0.1245, 0.6384], ["C", "4a", 0.4136, 0.3006, 0.2117], ["C", "4a", 0.4215, 0.0734, 0.6767], ["C", "4a", 0.4345, 0.1583, 0.7823], ["C", "4a", 0.4512, 0.3837, 0.3627], ["C", "4a", 0.4544, 0.3311, 0.3809], ["C", "4a", 0.4659, 0.0566, 0.8588], ["C", "4a", 0.4807, 0.1424, 0.9683], ["C", "4a", 0.489, 0.3099, 0.5573], ["C", "4a", 0.4951, 0.4144, 0.5217], ["H", "4a", 0.011, 0.0108, 0.1293], ["H", "4a", 0.0416, 0.1768, 0.3479], ["H", "4a", 0.0581, 0.0847, 0.3166], ["H", "4a", 0.1019, 0.2577, 0.8609], ["H", "4a", 0.0931, 0.3348, 0.7629], ["H", "4a", 0.1352, 0.0191, 0.9611], ["H", "4a", 0.3597, 0.4831, 0.3873], ["H", "4a", 0.3576, 0.3795, 0.1002], ["H", "4a", 0.3784, 0.1376, 0.497], ["H", "4a", 0.4014, 0.0466, 0.5651], ["H", "4a", 0.4259, 0.1982, 0.7559], ["H", "4a", 0.4801, 0.017, 0.8904], ["H", "4a", 0.4821, 0.2696, 0.5705], ["O", "4a", 0.3098, 0.3168, 0.0522], ["O", "4a", 0.4096, 0.4061, 0.1954], ["N", "4a", 0.4503, 0.2233, 0.0832], ["N", "4a", 0.4932, 0.2535, 0.2359], ["Cl", "4a", 0.0604, 0.4318, 0.7301]], "relaxed_in": "r²SCAN+rVV10", "starting_structure": "a measured one from the Crystallography Open Database"}, "ground_state": {"method": "r²SCAN+rVV10", "program": "our DFT code", "energy_above_hull_meV_per_atom": 256, "magnetic_order": "none"}, "notes_on_the_results": {"notes": ["The basins leave out 2% of the cell, where the density is under 0.001 electrons per bohr³.", "The remaining notes are on the crystal's structure and ground state.", "Its volume ends 7% smaller than in the measured structure from which it began. The calculation leaves out thermal and zero-point expansion."]}, "run_times": {"this_property": ["Our DFT code, r²SCAN+rVV10 single point with Bader charges (66 atoms, 60 k-points): 83 s on 16 vCPUs (Intel Xeon)."]}}